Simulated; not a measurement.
{"film": "amorphous In–Ga–Zn oxide (In:Ga:Zn = 1:3:6)", "defect": "an added H₂ molecule", "method": "Plane-wave PAW DFT in our DFT code, at the one k-point (¼, ¼, ¼) and at the film's own fixed lattice. r²SCAN found the structures, with the middle of a smooth cutoff at 330 eV in the searches and then at 540 eV. HSE06, DD-PBE0 and HISS are single points at those structures, at 510 eV. DD-PBE0 has 1/ε∞ = 0.288 of exact exchange, by the film's calculated ε∞, and HISS is a double range-separated hybrid. An even number of electrons was relaxed without spin, and then tested for a lower magnetic state in r²SCAN, but in the hybrids only at saddles with a narrow gap. \"HSE06, relaxed\" is no single point, but has each structure converged again in HSE06. At each charge DFT relaxed starting structures about the site, and for a full shell that stayed there a learned potential proposed more. The lowest form at the site was taken, which needn't be the lowest in the cell. Where hops were searched, it then settled, step by step, into any lower minimum that it reaches with its electrons kept, either over less than 0.2 eV or, if that minimum is no hop away, by a way no higher than its lowest hop. Values are for the settled form unless they say otherwise. Only intact H₂ was searched, and a split pair may lie lower. Its turning is treated as a harmonic vibration, which is crude in a wide void. A formation energy has the Fermi level at the conduction edge, counts O from ½O₂ and H from ½H₂ at rest, and has Kumagai and Oba's correction for a charge's images. A level (q/q′) is the Fermi level at which those charges tie. Levels are counted from the same method's conduction edge in the perfect cell, with its atoms at rest, so a negative one is in the gap and a positive one in the band. A hop moves an O or H by over 1.5 Å to another site, or changes what an H is bonded to. It keeps any trapped electrons at every minimum and saddle on its way, and in r²SCAN has a barrier back of at least 0.15 eV. Its barrier is r²SCAN's highest saddle over the start, with no zero-point energy or correction for images. Where it has several, those within 0.1 eV of that one were tested too, and some lower ones, as where its prefactor is large. Its rate adds the waiting time over any of them that lengthens the wait by a quarter or more in some method. An untested one may still be the slowest. A rate is along that one way, and counts no time in any minimum but the start. A hop's end may fall further. A single hop may be undone, so these aren't the activation energies of diffusion. Rates are from harmonic transition-state theory with quantum modes and no thermal expansion, times Skodje and Truhlar's tunnelling factor for a parabolic barrier. A prefactor is one saddle's rate divided by exp(−barrier/kT), so it includes the zero-point energy, which the barrier leaves out. Every method's rate has r²SCAN's prefactor, in which any other mode within 15 cm⁻¹ of zero counts as 15. A site that has no such form, as one that traps nothing, has no value. A hop is a site's lowest of its sort in r²SCAN, even where the defect would sooner ionise. A site has no value where none of that sort was converged, and may have none where its search suggests a lower one, so those that have one needn't be typical. Nor has it one in a method in which the hop is shallow, with a filled level at its start or a counted saddle over the conduction edge or within 0.3 eV of it. Two sites of a cell that give the same values, as where they lead to one form, count once. Each quantity is over the sites that have it in all the methods shown, and a method that lacks over a fifth of its sites isn't shown. Sites are grouped by the metals about the vacant site, the hydroxyl's O or the hydride, and for a level about the O that was taken out.", "film's_making": "The film is modelled by 8 cubic, periodic and stoichiometric cells of 154 atoms, with no surface and no hydrogen of their own. A learned potential cooled each from a melt, at 10 K/ps from 1,900 to 700 K, at no pressure. r²SCAN relaxed the cells to zero pressure, though a cube keeps a shear stress of about 1 GPa, and aged them: it put a vacancy (neutral, and +2) or a proton at each O, or a hydride beside each metal atom, relaxed, undid that and relaxed again, and kept any form that was over 0.04 eV lower with no O–O or metal–metal bond. A wider search can still find lower ones. A sputtered or ALD film isn't made so, and its structure may differ.", "known_errors": {"levels": "At 34 sites r²SCAN's search was repeated with twice the effort and another seed. Of their 60 forms, 49 kept their energy within 0.05 eV. Seven came out lower, by up to 0.4 eV (about 30% of r²SCAN's gap), and four higher, by up to 0.75. Forms in five compositions were relaxed again in cells eight times as large, in r²SCAN at the lower cutoff and with no new search. Some bare vacancies then gave their electrons to the band, and fell by 0.4 to 1.5 eV (30% of r²SCAN's gap or more), so the small cell can hold forms that a film wouldn't. They were all three neutral ones whose filled level lay within 0.3 eV of the conduction edge, three of 13 from there to 0.7, and seven of nine at +1 within 0.6, but none of 13 deeper forms. With electrons kept at the defect, 39 levels moved by 0.05 eV (root mean square; 4% of that gap), and 81 formation energies by 0.06, but 20 others, in which more than five atoms move over 0.5 Å, by 0.18 (15%). At the same structures, 16 r²SCAN levels differed in VASP by 0.04 eV, and 40 formation energies by 0.07 (root mean squares; 3 and 5% of the gap). From each method's conduction edge, 29 levels lay on average 0.57 eV higher in r²SCAN than in the RPA with G₀W₀'s edge, and 0.40 higher in HSE06 (19 and 14% of G₀W₀'s gap). DD-PBE0's and HISS's differed from the RPA's by 2 and 5% of it (root mean squares), though their gaps are 17% wider.", "hops": "At 34 sites r²SCAN's search was repeated with twice the effort and another seed. Of their 50 lowest barriers, 37 stayed within 0.05 eV. The rest moved by a median of 24%, and three several-fold, mostly as the defect began in another form. At the full cutoff and with opposite finite differences, 12 hops' r²SCAN prefactors moved by 0.08 of a decade (root mean square; 20%), but the harmonic approximation itself wasn't tested. Converged again in cells eight times as large, in r²SCAN at the lower cutoff, 61 barriers moved by 0.10 eV (root mean square; 12% of their mean), and most where the defect rearranges the film widely. Nine more had saddles whose filled level lay over r²SCAN's conduction edge or within 0.3 eV of it, and at least four of those ionised. Even with their electrons kept at the defect, the nine fell by 25% on average (17% in HSE06 at those structures), and two by over 75%. At the same structures, 31 r²SCAN barriers differed in VASP by 0.05 eV (root mean square; 6%). Against the RPA at the same structures, 36 barriers of defects with H were on average 12% lower in r²SCAN, and 7 to 8% in HSE06 and DD-PBE0, while HISS's scattered by 12%. For 24 of bare vacancies, the root mean square difference was 5% in HSE06 and DD-PBE0, 10% in r²SCAN and 14% in HISS."}, "lab_check": {"levels": "We found no measured energy of H₂ in such a film, so that is unchecked. In crystalline ZnO, r²SCAN's harmonic H–H stretch was 1.4% under the one that measured lines imply.", "hops": "We found no measured barrier or rate that is known to be this defect's, so these values are unchecked. Models of films' anneals and transistors' drift that were built on like calculations have missed their tests against measurements."}, "density_g/cm³": 5.44, "sites": "8 in 8 cells, each chosen beside its cell's widest void", "mean_gap_eV": {"r²SCAN": 1.45, "HSE06": 2.63, "DD-PBE0": 3.7, "HISS": 3.53, "HSE06, relaxed": 2.67}, "the formation energy at charge 0, where H₂ stays whole, in eV": {"sites": 7, "mean": {"r²SCAN": 0.04, "HSE06": 0.14, "DD-PBE0": 0.13, "HISS": 0.09, "HSE06, relaxed": 0.14}, "standard_deviation": {"r²SCAN": 0.1, "HSE06": 0.11, "DD-PBE0": 0.11, "HISS": 0.1, "HSE06, relaxed": 0.11}, "least": {"r²SCAN": -0.1, "HSE06": -0.03, "DD-PBE0": -0.03, "HISS": -0.07, "HSE06, relaxed": -0.03}, "most": {"r²SCAN": 0.15, "HSE06": 0.28, "DD-PBE0": 0.26, "HISS": 0.23, "HSE06, relaxed": 0.28}}, "the barrier of the lowest hop found at charge 0 (from H₂ to one H on metal and a hydroxyl), in eV": {"sites": 7, "mean": {"r²SCAN": 0.5, "HSE06": 0.51, "DD-PBE0": 0.52, "HISS": 0.58, "HSE06, relaxed": 0.51}, "standard_deviation": {"r²SCAN": 0.28, "HSE06": 0.29, "DD-PBE0": 0.3, "HISS": 0.34, "HSE06, relaxed": 0.29}, "least": {"r²SCAN": 0.25, "HSE06": 0.23, "DD-PBE0": 0.23, "HISS": 0.24, "HSE06, relaxed": 0.25}, "most": {"r²SCAN": 1.07, "HSE06": 1.08, "DD-PBE0": 1.1, "HISS": 1.24, "HSE06, relaxed": 1.08}}, "log10 of the rate per second of the lowest hop found at charge 0 (from H₂ to one H on metal and a hydroxyl), at 100 °C": {"sites": 7, "mean": {"r²SCAN": 5.6, "HSE06": 5.5, "DD-PBE0": 5.3, "HISS": 4.5, "HSE06, relaxed": 5.5}, "standard_deviation": {"r²SCAN": 3.7, "HSE06": 3.8, "DD-PBE0": 4.0, "HISS": 4.5, "HSE06, relaxed": 3.8}}, "log10 of the rate per second of the lowest hop found at charge 0 (from H₂ to one H on metal and a hydroxyl), at 250 °C": {"sites": 7, "mean": {"r²SCAN": 7.3, "HSE06": 7.2, "DD-PBE0": 7.1, "HISS": 6.5, "HSE06, relaxed": 7.2}, "standard_deviation": {"r²SCAN": 2.7, "HSE06": 2.8, "DD-PBE0": 2.8, "HISS": 3.2, "HSE06, relaxed": 2.7}}, "log10 of the rate per second of the lowest hop found at charge 0 (from H₂ to one H on metal and a hydroxyl), at 400 °C": {"sites": 7, "mean": {"r²SCAN": 8.2, "HSE06": 8.2, "DD-PBE0": 8.1, "HISS": 7.6, "HSE06, relaxed": 8.1}, "standard_deviation": {"r²SCAN": 2.1, "HSE06": 2.2, "DD-PBE0": 2.2, "HISS": 2.5, "HSE06, relaxed": 2.1}}, "the barrier of the lowest hop found at charge 0 (H₂ moves to another place), in eV": {"sites": 7, "mean": {"r²SCAN": 0.96, "HSE06": 0.96, "DD-PBE0": 0.96, "HISS": 0.99, "HSE06, relaxed": 0.96}, "standard_deviation": {"r²SCAN": 0.37, "HSE06": 0.37, "DD-PBE0": 0.38, "HISS": 0.41, "HSE06, relaxed": 0.37}, "least": {"r²SCAN": 0.6, "HSE06": 0.57, "DD-PBE0": 0.56, "HISS": 0.56, "HSE06, relaxed": 0.57}, "most": {"r²SCAN": 1.7, "HSE06": 1.68, "DD-PBE0": 1.7, "HISS": 1.79, "HSE06, relaxed": 1.68}}, "log10 of the rate per second of the lowest hop found at charge 0 (H₂ moves to another place), at 100 °C": {"sites": 7, "mean": {"r²SCAN": -1.2, "HSE06": -1.2, "DD-PBE0": -1.2, "HISS": -1.7, "HSE06, relaxed": -1.3}, "standard_deviation": {"r²SCAN": 4.8, "HSE06": 4.8, "DD-PBE0": 4.9, "HISS": 5.3, "HSE06, relaxed": 4.9}}, "log10 of the rate per second of the lowest hop found at charge 0 (H₂ moves to another place), at 250 °C": {"sites": 7, "mean": {"r²SCAN": 2.6, "HSE06": 2.6, "DD-PBE0": 2.6, "HISS": 2.3, "HSE06, relaxed": 2.5}, "standard_deviation": {"r²SCAN": 3.4, "HSE06": 3.4, "DD-PBE0": 3.5, "HISS": 3.8, "HSE06, relaxed": 3.4}}, "log10 of the rate per second of the lowest hop found at charge 0 (H₂ moves to another place), at 400 °C": {"sites": 7, "mean": {"r²SCAN": 4.7, "HSE06": 4.7, "DD-PBE0": 4.7, "HISS": 4.4, "HSE06, relaxed": 4.7}, "standard_deviation": {"r²SCAN": 2.7, "HSE06": 2.7, "DD-PBE0": 2.7, "HISS": 2.9, "HSE06, relaxed": 2.7}}}